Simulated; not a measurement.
{"material": "amorphous Ni₅₇Zn₄₃", "nominal_atomic_percent": {"Ni": 57.0, "Zn": 43.0}, "how_its_cells_were_made": "The learned potential PET-MAD-S 1.6 cooled 6 melts of about 100 atoms (starting temperature 1300 to 1400 K) at 31 to 96 K/ps, with its pressure corrected to DFT's, to 45% of their starting temperature, and then to 300 K in a few ps. VASP, in r²SCAN at one k-point, without spin, then relaxed each glass's atoms and volume at 0 K. So fast a quench leaves more disorder than a real glass has, and the composition may really crystallise or unmix.", "cell": "Number 2 of 5. One cell's values scatter about the glass's.", "atoms_in_the_cell": {"Ni": 57, "Zn": 43}, "structure": {"method": "A learned potential's quench, relaxed in r²SCAN by VASP.", "cubic_cell_side_angstrom": 10.583, "positions_angstrom": {"Ni": [[4.23, 8.39, 8.3], [9.35, 5.67, 2.42], [7.72, 1.69, 4.85], [4.45, 6.0, 8.78], [6.39, 10.17, 5.08], [2.19, 2.09, 9.06], [6.6, 7.38, 7.78], [0.93, 10.52, 4.91], [10.29, 10.04, 7.05], [0.69, 9.42, 0.59], [0.27, 1.54, 0.17], [5.62, 3.91, 2.89], [9.12, 10.22, 4.54], [0.91, 6.44, 3.59], [6.51, 3.66, 5.14], [9.29, 0.16, 9.58], [7.8, 2.78, 7.43], [1.29, 10.5, 9.05], [2.27, 4.48, 4.04], [3.88, 7.51, 2.94], [3.79, 0.36, 7.87], [10.54, 4.16, 3.82], [1.15, 2.57, 2.2], [7.78, 7.04, 1.29], [5.51, 1.59, 3.83], [2.55, 0.56, 3.08], [6.81, 0.04, 0.45], [8.98, 5.06, 10.34], [5.58, 6.23, 1.93], [4.18, 3.2, 4.94], [7.55, 5.19, 8.15], [0.85, 3.39, 6.45], [9.73, 1.87, 3.56], [3.32, 2.66, 7.03], [7.31, 4.55, 1.25], [1.59, 1.08, 6.89], [6.01, 9.79, 7.48], [3.33, 5.3, 2.11], [9.28, 6.34, 4.71], [9.96, 1.61, 5.88], [3.17, 9.3, 1.49], [9.6, 3.39, 1.53], [10.27, 8.24, 2.62], [0.39, 6.18, 9.03], [4.27, 7.36, 0.22], [4.31, 9.08, 5.98], [4.0, 3.73, 9.03], [1.88, 8.83, 3.48], [3.08, 4.96, 6.23], [2.67, 3.33, 0.48], [8.9, 1.04, 1.37], [8.19, 9.15, 8.3], [2.53, 5.62, 10.3], [4.79, 0.59, 1.67], [7.16, 5.84, 3.51], [0.99, 4.97, 1.69], [8.51, 7.14, 9.45]], "Zn": [[2.37, 6.84, 7.72], [4.4, 9.9, 10.1], [5.75, 8.71, 1.72], [2.45, 0.84, 0.64], [8.63, 2.58, 10.02], [5.36, 4.26, 7.13], [4.42, 9.79, 3.64], [9.75, 4.34, 8.04], [10.38, 1.84, 8.26], [4.62, 5.51, 4.28], [0.7, 5.68, 5.91], [4.84, 4.38, 0.57], [6.42, 6.07, 10.12], [8.99, 3.92, 5.65], [2.27, 8.26, 9.77], [4.72, 6.75, 6.53], [3.51, 0.75, 5.39], [0.25, 0.06, 2.53], [10.26, 6.99, 0.58], [0.06, 8.29, 5.18], [10.45, 8.57, 8.97], [7.28, 0.12, 2.9], [6.89, 0.94, 8.88], [8.77, 9.2, 0.83], [6.41, 3.51, 9.39], [2.1, 9.3, 6.99], [4.6, 1.75, 10.08], [7.17, 5.9, 5.9], [1.91, 4.44, 8.25], [2.69, 7.22, 5.08], [8.06, 3.58, 3.3], [6.46, 8.53, 9.86], [5.82, 7.78, 4.44], [6.63, 2.23, 1.44], [1.56, 2.23, 4.56], [3.58, 2.7, 2.61], [0.52, 3.88, 10.22], [9.34, 6.88, 7.22], [7.96, 8.51, 5.96], [1.93, 7.26, 1.53], [8.1, 0.4, 6.78], [5.66, 1.63, 6.51], [8.07, 8.2, 3.42]]}}, "density": {"method": "The volume that VASP's r²SCAN gave after the learned potential's quench.", "known_error": "Against 31 measured amorphous metals it was 3% high on average, and its root-mean-square error in a change was 9%.", "g_per_cm3": 8.62}, "resistivity": {"method": "Calculated by the Kubo–Greenwood formula, in r²SCAN without spin, by our plane-wave PAW DFT code, at 500 eV on a shifted 3×3×3 mesh. The formula's delta function is broadened to a half-width of 0.1 eV at 1/e of its height. The conductivity is averaged over the axes. The structure is VASP's relaxed one, with no thermal motion, so the temperature enters only by the Fermi function. Spin–orbit coupling, localisation beyond the cell, and a real sample's impurities, voids and surfaces are left out.", "known_error": "It narrowly missed our bar on 93 measured amorphous metals with under 40% of Mn, Fe and Co. It was about 10% low on average, and the root-mean-square error of the logarithm was 26% (32% among films), against 53% for one constant. By a split made afterwards, the 71 that are based on transition metals give 21% against 28%, with 83% of clearly different pairs in the right order, where our bar is 85%. All ten that measure over 300 µΩ cm came out at 0.4 to 0.7 of that. Only one of the 93 held nitrogen, and none was a boride or phosphide of an early transition metal.", "cautions": ["Some of these results are doubtful; see the notes after them."], "at_300_k_microohm_cm": 74.7, "at_other_broadenings_microohm_cm": {"0.05 eV": 74.8, "0.2 eV": 87.5, "0.4 eV": 113.0}, "notes_on_the_results": {"cautions": ["In this cell, Bragg reflections are stronger than in most of our glasses, and such partial order can lower the resistivity.", "In this cell, the program found no broadening at which the conductivity is level at 300 K.", "Among the 16 checked alloys that were calculated at under 100 µΩ cm, one constant did nearly as well as this method (27% against 24%), and so good a conductor can need a larger cell."]}}, "density_of_states": {"method": "Our sums over the same levels, in r²SCAN without spin, by our plane-wave PAW DFT code, each broadened by exp(−x²/s²) with s = 0.15 eV, and counting both spins.", "known_error": "It wasn't checked against measurements. A measured Sommerfeld coefficient is larger than the bare one, by the electrons' coupling to vibrations and spins.", "at_the_fermi_level_per_ev_and_atom": 0.68}, "run_times": ["r²SCAN ground state and Kubo–Greenwood sums in our DFT code (100 atoms): 210 s on 16 vCPUs (AMD EPYC)."]}